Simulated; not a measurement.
{"material": "amorphous SiO₂/largely crystalline HfO₂ with an oxide layer of 75% Hg and 25% Ta", "family": "dipole layers between amorphous silica and largely crystalline hafnia", "design": {"dopant": "Hg", "codopant": "Ta", "share": 25}, "added_cations_1e14_per_cm2": {"Hg": 5.44, "Ta": 1.81}, "method": "Learned potentials made this structure. NEP89 quenched the two films, and PET-MAD relaxed them, and then, with every mass set to 25 u, melted the middle of the stack at 5000 K, held it at 3200 K for 4.5 ps, cooled it to 1400 K in 9 ps and then to 100 K, and relaxed it. r²SCAN at 500 eV (PAW, Γ point, dipole correction) then relaxed it for up to 12 steps, towards 0.12 eV/Å. Atoms tagged 0 stayed where the potentials put them, and those tagged 2 moved as one body. The undoped stacks' and crystalline oxides' values were calculated beforehand in the DFT code, with the same PAW files. A threshold shift is the vacuum step of a blank, which is the same stack with a layer of HfO₂, less this stack's.", "check_against_measurements": "This method missed its check: for six elements, differences between mean shifts were 0.32 V off, where 0.25 was allowed and predicting no change gives 0.44. That supports a large change's direction, and not its size. The other quantities are unchecked. No measured shift was compared for Hg.", "limits": "There is no silicon channel, gate metal or fixed charge, and the layer was put at the interface by hand. The potentials have no explicit long-range electrostatics. PET-MAD's energies favour large dipoles more than r²SCAN's do, so it probably exaggerates differences between layers. The slab's free faces can set its gap. The melt's height is fixed by an assumed volume for each oxide, which the added thickness mostly repeats.", "note": "This is one small glass. Its step scatters from glass to glass by 0.6 to 1.2 V, depending on the layer, so only the mean of many is a prediction. A state's shares are as the DFT code divides it among the atoms, and another division would give other shares.", "zero_of_the_shifts": "The blank only adds HfO₂ to HfO₂, which should shift nothing, yet its vacuum step lies 0.26 ± 0.05 V from that of the stack with no layer, for an unknown cause. So the zero of these shifts is unsure by about that much, and those from the blank were mostly more negative than the measured ones.", "r2SCAN": {"vacuum_step_hafnia_less_silica_eV": -1.941, "slab_gap_eV": 0.316, "highest_filled_state_shares": {"O": 0.87, "Si": 0.04, "Hf": 0.0, "Hg": 0.08, "Ta": 0.0}, "lowest_empty_state_shares": {"O": 0.5, "Si": 0.01, "Hf": 0.01, "Hg": 0.46, "Ta": 0.01}, "threshold_shift_V": 0.914, "largest_force_left_eV_per_angstrom": 1.45, "dopants": {"Hg": {"effective_coordination_number": 2.58, "oxygen_bond_angstrom": 2.126, "share_of_its_oxygens_on_Si": 0.31, "share_of_its_oxygens_on_Hf": 0.38}, "Ta": {"effective_coordination_number": 4.38, "oxygen_bond_angstrom": 1.897, "share_of_its_oxygens_on_Si": 0.0, "share_of_its_oxygens_on_Hf": 0.67}}, "Si_O_Si_bridges": 46, "oxygens_on_one_Si": 4, "O_O_bonds": 0}, "structure_from_the_learned_potentials": {"cell_angstrom": [10.5, 10.5, 29.0], "elements": "O Si O Si O O O O O O Si O Si O O O O Si O Si O O O Si O O Si O O O O Si Si Si O O Si O Si O O O O O O O Si Si Si O Si O Si Si O Si O O O O Si O Si Si O O O O O O Si O O Hf O O O O O O O Hf O O Hf O O Hf Hf Hf Hf O O O O O Hf O O O O O Hf O Hf Hf Hf O Hf O Hf Hf O O O Hf O Hf Hf O O O O Hf O O O O O O Hf O O Hf O O Hf O O Hf Hf O O O Hg Hg Hg O O O Ta O O O O Hg Hg O O Ta O Hg O", "tags": "1000110001011011010110111001100111110001110011100010011110000100000001001121121222111222111222112121122121211221121121122122122221122211211222111111111111111111111", "positions_angstrom": [[0.996, 3.374, 9.901], [8.499, 0.38, 6.326], [6.005, 5.307, 7.918], [9.253, 5.872, 6.861], [6.854, 2.412, 12.017], [6.848, 3.934, 9.982], [2.183, 1.842, 8.107], [8.112, 10.235, 7.769], [0.698, 2.908, 6.186], [6.225, 9.149, 9.471], [9.8, 2.844, 7.034], [0.676, 5.923, 9.845], [0.977, 1.929, 9.229], [5.594, 0.103, 7.3], [2.47, 4.587, 11.529], [8.965, 1.289, 11.208], [1.512, 9.627, 7.775], [5.934, 9.06, 11.105], [10.091, 1.973, 8.37], [9.805, 6.805, 9.574], [4.302, 4.129, 9.552], [7.318, 10.379, 5.314], [6.853, 1.138, 9.542], [3.87, 3.862, 11.108], [6.502, 7.715, 11.761], [7.854, 5.862, 6.029], [1.434, 7.113, 6.012], [10.162, 9.825, 12.337], [2.772, 8.294, 9.694], [1.994, 0.681, 5.746], [9.397, 4.352, 7.4], [0.047, 8.353, 11.817], [10.418, 0.835, 11.772], [1.012, 4.661, 10.835], [9.682, 7.143, 12.558], [4.314, 9.261, 11.428], [5.011, 2.874, 6.111], [5.503, 6.865, 5.811], [4.252, 7.87, 5.819], [8.677, 6.04, 10.432], [1.658, 8.271, 11.986], [0.896, 0.822, 10.416], [9.069, 6.907, 8.125], [4.816, 9.271, 5.103], [10.129, 8.254, 10.221], [3.76, 6.73, 11.662], [6.69, 3.967, 11.621], [2.5, 8.381, 8.167], [2.096, 2.129, 6.502], [8.59, 2.023, 6.304], [3.117, 8.099, 11.261], [5.71, 4.23, 5.53], [5.738, 3.947, 8.795], [9.084, 5.725, 11.961], [7.738, 4.923, 12.467], [7.359, 1.163, 11.107], [10.35, 4.678, 11.99], [1.685, 7.072, 7.631], [0.053, 6.23, 5.893], [9.991, 10.393, 6.02], [1.025, 9.971, 6.245], [5.163, 4.397, 12.017], [6.66, 10.376, 8.482], [6.28, 5.552, 6.317], [3.852, 8.416, 7.286], [5.303, 1.534, 5.229], [3.381, 3.003, 6.077], [5.571, 2.79, 7.656], [1.128, 8.597, 5.417], [0.628, 1.762, 12.872], [5.718, 0.02, 5.677], [2.946, 6.941, 5.326], [1.216, 5.336, 20.223], [8.161, 9.363, 18.456], [6.456, 9.224, 22.077], [4.56, 9.615, 16.458], [8.241, 7.885, 19.884], [6.454, 3.977, 22.079], [1.186, 2.636, 19.906], [8.207, 3.651, 23.889], [8.206, 8.902, 23.89], [4.704, 5.091, 22.372], [4.708, 6.221, 15.122], [1.214, 0.136, 20.192], [9.912, 1.569, 19.71], [9.955, 9.225, 22.074], [1.213, 1.209, 23.837], [8.205, 10.34, 22.364], [1.261, 4.093, 18.418], [2.948, 1.549, 19.751], [8.066, 4.146, 18.393], [9.958, 1.25, 21.883], [4.707, 1.209, 23.836], [2.952, 3.978, 22.079], [6.395, 2.98, 18.171], [0.227, 6.714, 15.328], [4.707, 10.339, 22.365], [4.7, 0.116, 20.193], [1.203, 3.649, 23.897], [9.855, 0.166, 18.275], [4.736, 2.637, 20.093], [6.456, 6.501, 21.887], [2.955, 7.755, 23.469], [3.749, 2.267, 11.232], [2.955, 2.502, 23.464], [4.697, 4.108, 18.701], [9.956, 2.504, 23.465], [6.346, 8.198, 18.268], [1.217, 9.443, 18.447], [1.201, 8.902, 23.891], [1.205, 5.089, 22.372], [10.048, 6.806, 19.809], [4.676, 7.875, 20.053], [2.958, 1.255, 21.877], [10.41, 5.73, 18.131], [2.933, 6.814, 19.754], [4.701, 3.649, 23.893], [6.411, 6.806, 19.77], [4.668, 9.393, 18.501], [9.958, 3.974, 22.078], [8.198, 1.212, 23.834], [2.887, 1.708, 15.574], [1.212, 6.461, 23.841], [1.204, 10.341, 22.364], [8.178, 0.074, 20.238], [2.96, 6.505, 21.885], [2.954, 9.229, 22.082], [9.955, 6.501, 21.887], [8.207, 6.461, 23.842], [8.268, 5.343, 20.083], [6.476, 1.496, 19.729], [6.454, 1.251, 21.878], [4.707, 8.898, 23.89], [6.456, 7.753, 23.469], [2.929, 8.234, 18.283], [8.409, 5.214, 16.63], [9.956, 7.757, 23.466], [4.683, 5.352, 20.296], [1.18, 7.941, 20.029], [6.453, 2.504, 23.462], [8.207, 5.091, 22.369], [4.706, 6.458, 23.846], [2.942, 0.262, 18.227], [8.169, 2.619, 19.945], [5.316, 6.84, 13.209], [0.93, 2.761, 14.684], [8.611, 1.887, 15.354], [6.543, 0.167, 18.237], [1.335, 4.166, 16.221], [9.901, 3.125, 18.204], [2.968, 10.397, 15.744], [6.713, 10.338, 11.772], [3.045, 5.458, 18.25], [10.027, 8.14, 18.082], [1.374, 9.68, 16.423], [6.279, 7.308, 16.03], [2.88, 5.401, 15.668], [6.272, 5.477, 18.282], [8.154, 8.169, 16.439], [9.546, 6.741, 16.618], [3.033, 2.985, 18.254], [3.368, 0.913, 12.63], [3.057, 9.929, 13.942]]}, "structure_after_r2SCAN": {"cell_angstrom": [10.5, 10.5, 29.0], "elements": "O Si O Si O O O O O O Si O Si O O O O Si O Si O O O Si O O Si O O O O Si Si Si O O Si O Si O O O O O O O Si Si Si O Si O Si Si O Si O O O O Si O Si Si O O O O O O Si O O Hf O O O O O O O Hf O O Hf O O Hf Hf Hf Hf O O O O O Hf O O O O O Hf O Hf Hf Hf O Hf O Hf Hf O O O Hf O Hf Hf O O O O Hf O O O O O O Hf O O Hf O O Hf O O Hf Hf O O O Hg Hg Hg O O O Ta O O O O Hg Hg O O Ta O Hg O", "tags": "1000110001011011010110111001100111110001110011100010011110000100000001001121121222111222111222112121122121211221121121122122122221122211211222111111111111111111111", "positions_angstrom": [[0.994, 3.253, 9.993], [8.499, 0.38, 6.326], [6.005, 5.307, 7.918], [9.253, 5.872, 6.861], [6.927, 2.33, 12.046], [6.848, 3.878, 9.991], [2.183, 1.842, 8.107], [8.112, 10.235, 7.769], [0.698, 2.908, 6.186], [6.227, 9.12, 9.441], [9.8, 2.844, 7.034], [0.699, 5.81, 9.852], [0.977, 1.869, 9.205], [5.594, 0.103, 7.3], [2.476, 4.461, 11.617], [8.999, 1.138, 11.264], [1.512, 9.627, 7.775], [5.972, 8.952, 11.059], [10.091, 1.973, 8.37], [9.845, 6.723, 9.547], [4.307, 4.179, 9.556], [7.318, 10.379, 5.314], [6.872, 1.102, 9.576], [3.898, 3.836, 11.089], [6.577, 7.6, 11.675], [7.854, 5.862, 6.029], [1.434, 7.113, 6.012], [10.311, 9.697, 12.343], [2.702, 8.367, 9.706], [1.994, 0.681, 5.746], [9.397, 4.352, 7.4], [0.126, 8.205, 11.828], [10.479, 0.682, 11.714], [1.039, 4.569, 10.866], [9.674, 7.052, 12.582], [4.357, 9.096, 11.446], [5.011, 2.874, 6.111], [5.503, 6.865, 5.811], [4.252, 7.87, 5.819], [8.711, 5.949, 10.406], [1.724, 7.98, 12.033], [0.908, 0.703, 10.352], [9.069, 6.907, 8.125], [4.816, 9.271, 5.103], [10.184, 8.145, 10.246], [3.867, 6.558, 11.362], [6.704, 3.868, 11.617], [2.5, 8.381, 8.167], [2.096, 2.129, 6.502], [8.59, 2.023, 6.304], [3.153, 7.944, 11.189], [5.71, 4.23, 5.53], [5.738, 3.947, 8.795], [9.085, 5.655, 11.931], [7.771, 4.826, 12.48], [7.386, 1.064, 11.126], [10.361, 4.614, 12.024], [1.685, 7.072, 7.631], [0.053, 6.23, 5.893], [9.991, 10.393, 6.02], [1.025, 9.971, 6.245], [5.19, 4.284, 12.051], [6.66, 10.376, 8.482], [6.28, 5.552, 6.317], [3.852, 8.416, 7.286], [5.303, 1.534, 5.229], [3.381, 3.003, 6.077], [5.571, 2.79, 7.656], [1.128, 8.597, 5.417], [0.807, 1.631, 12.753], [5.718, 0.02, 5.677], [2.946, 6.941, 5.326], [1.108, 5.4, 19.809], [8.062, 9.455, 18.19], [6.363, 9.275, 21.738], [4.547, 9.546, 16.163], [8.18, 7.948, 19.573], [6.36, 4.028, 21.739], [1.066, 2.692, 19.528], [8.113, 3.702, 23.55], [8.113, 8.954, 23.551], [4.611, 5.142, 22.033], [4.489, 6.272, 15.033], [1.142, 0.202, 19.826], [9.83, 1.579, 19.362], [9.862, 9.276, 21.734], [1.119, 1.26, 23.498], [8.111, 10.391, 22.025], [1.18, 4.108, 18.066], [2.866, 1.589, 19.414], [8.024, 4.166, 18.168], [9.865, 1.302, 21.544], [4.613, 1.26, 23.497], [2.859, 4.029, 21.74], [6.325, 3.031, 17.856], [0.331, 6.82, 15.217], [4.613, 10.39, 22.026], [4.604, 0.194, 19.853], [1.11, 3.7, 23.558], [9.797, 0.134, 17.94], [4.636, 2.714, 19.72], [6.362, 6.552, 21.548], [2.861, 7.806, 23.129], [3.844, 2.223, 11.082], [2.861, 2.553, 23.125], [4.622, 4.157, 18.302], [9.862, 2.556, 23.126], [6.306, 8.245, 17.963], [1.155, 9.47, 18.128], [1.108, 8.953, 23.552], [1.112, 5.141, 22.032], [9.942, 6.835, 19.518], [4.594, 7.917, 19.717], [2.864, 1.306, 21.537], [9.917, 5.627, 17.843], [2.842, 6.836, 19.417], [4.608, 3.7, 23.553], [6.348, 6.836, 19.459], [4.603, 9.406, 18.236], [9.865, 4.025, 21.739], [8.105, 1.263, 23.495], [2.914, 1.704, 15.24], [1.118, 6.513, 23.501], [1.111, 10.392, 22.024], [8.103, 0.153, 19.884], [2.866, 6.556, 21.545], [2.86, 9.28, 21.743], [9.862, 6.552, 21.548], [8.114, 6.512, 23.503], [8.142, 5.394, 19.827], [6.371, 1.575, 19.408], [6.36, 1.303, 21.539], [4.613, 8.95, 23.551], [6.363, 7.804, 23.13], [2.858, 8.245, 17.94], [8.213, 5.231, 16.042], [9.862, 7.808, 23.127], [4.573, 5.404, 19.891], [1.081, 7.985, 19.669], [6.36, 2.555, 23.123], [8.114, 5.142, 22.03], [4.612, 6.509, 23.507], [2.885, 0.285, 17.866], [8.105, 2.694, 19.616], [5.284, 6.739, 13.077], [1.134, 2.666, 14.481], [9.507, 4.081, 14.932], [6.453, 0.217, 17.937], [1.294, 4.162, 15.896], [9.776, 3.076, 17.748], [2.964, 10.371, 15.517], [6.706, 10.243, 11.768], [2.887, 5.513, 17.826], [9.967, 8.1, 17.718], [1.34, 9.634, 16.085], [6.071, 7.506, 15.691], [2.351, 6.314, 15.376], [6.291, 5.52, 17.949], [8.066, 8.178, 16.034], [9.398, 6.855, 16.316], [2.929, 3.026, 17.923], [3.5, 0.812, 12.406], [3.048, 9.859, 13.742]]}, "run_times": ["melt and quench of 2 cells with the learned potential PET-MAD, 64 runs (163 atoms): 2,090 to 4,747 s each on 4 vCPUs (AMD EPYC, Intel Xeon).", "r²SCAN relaxation, 121 runs (163 atoms): 178 to 1,068 s each on 16 vCPUs (AMD EPYC, Intel Xeon).", "HSE06 single point, 3 runs (163 atoms): 569 to 988 s each on 16 vCPUs (AMD EPYC, Intel Xeon)."]}